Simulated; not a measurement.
{"formula": "Ti2CoNiRh2Al2", "space_group": "P-4m2", "property": "magnetocrystalline anisotropy and orbital moments", "method": {"name": "r²SCAN with spin–orbit coupling, in the projected form, by second variation, summed by tetrahedra", "program": "dft", "known_error": "On 20 ferromagnetic metals in our tests, given their measured structures and orders, it had the measured easy direction for 16 and the anisotropy constant within a factor of two for 10, but another order can reverse its sign. r²SCAN has no unique form for spins that can tilt. On 60 random magnets with small cells, in the DFT code but with smearing, older PAW data and coarser k-meshes, the spin–orbit part in its multicollinear form, which we trust less, differed from the projected form's by a median of 21%, and had the other sign for 6. In the projected form, second variation came within 10% of self-consistent runs for 56 of the 58 of those that had both."}, "notes": ["In the calculated order, spins are opposed in all of the Co–Co pairs at 4.23 Å and in none at 5.98 Å. The real crystal's pattern can be another.", "The anisotropy is for 0 K, and includes the dipolar energy. We haven't tested the orbital moments against measurements.", "An element's sites are numbered as they come in the structure.", "The remaining notes are on the crystal's structure and ground state.", "r²SCAN puts the magnetic metals Cr, Fe and Co too low in energy beside many of their compounds, so one that has been made can seem unstable, most of all where that element is among its competing phases.", "r²SCAN can give a metal moments that are too large, or that the real one lacks, and can choose the wrong order."], "values": {"anisotropy_constant_MJ_per_m3": 0.041, "anisotropy_energy_meV_per_magnetic_atom": 0.027, "easy_axis": "c", "direction_is_clear_of_the_k_point_error": false, "orbital_moments_μB": {"spins along c": {"Co": 0.039, "Rh2": 0.004}, "spins along a": {"Co": 0.04, "Rh2": 0.008}}}, "structure": {"cell": {"a": 4.227, "c": 5.977}, "sites": [["Ti", "2g", 0, 0.5, 0.2488], ["Co", "1a", 0, 0, 0], ["Ni", "1c", 0.5, 0.5, 0.5], ["Rh", "1b", 0.5, 0.5, 0], ["Rh", "1d", 0, 0, 0.5], ["Al", "2g", 0, 0.5, 0.7501]], "relaxed_in": "r²SCAN", "starting_structure": "a calculated one from the Open Quantum Materials Database"}, "ground_state": {"method": "r²SCAN", "program": "dft", "energy_above_hull_meV_per_atom": 18, "magnetic_order": "antiferromagnetic"}, "notes_on_the_results": {"notes": ["Spin–orbit coupling is added to the collinear state by second variation. In r²SCAN the spin moments within atomic spheres are Co ±1.45, Rh2 ±0.12 μB.", "The easy axis comes out as c. Spins at right angles to it, along a, cost 0.0273 meV per magnetic atom more, so K = 0.041 MJ/m³, to within about 0.021 from the k-points and how they are summed. K is too near its error, so which direction is easier isn't settled.", "In meV per magnetic atom, the energy along a less that along c is made of +0.0325 from spin–orbit coupling in second variation with smearing, −0.0091 from removing the smearing and +0.0039 from the dipolar fields between the atoms (without a sample's shape). Half the change in each element's spin–orbit energy is Ti +0.0096, Co +0.0210, Ni −0.0086, Rh +0.0120, Al −0.0009. That splits what two elements cause together equally between them, and would add up to the first part if second order were exact.", "Orbital moments are means over a site's atoms, projected on orthogonalised (Löwdin) atomic orbitals, in second variation, and positive where parallel to the atom's spin.", "The dipolar part is summed over the spin density of the run without spin–orbit coupling. It leaves out each atom's field on itself, taking an atom to be all the points that lie nearest to it. With touching spheres as the atoms, it would be +0.0038 meV per magnetic atom, in place of +0.0039.", "In its projected form, r²SCAN sees the spin density only along the direction that is being tested, so a tilt of the spins away from that direction has no exchange field.", "The finest k-mesh has 2,000 points. The directions' energies are summed on it by tetrahedra, which have no smearing but converge more slowly with the k-mesh. The density, the spin and orbital moments and the elements' shares have a Gaussian smearing of 0.1 eV. The PAW data and the cutoff, of 561 eV, are the defaults of the DFT code."]}, "run_times": {"this_property": ["r²SCAN single point (16 atoms, 250 k-points, spin-polarised): 35 s on 8 vCPUs (Intel Xeon).", "NumPy and SciPy, dipolar sum over the spin density: 7 s on 8 vCPUs (Intel Xeon).", "r²SCAN single point with force-theorem magnetic anisotropy, continued from the converged state (16 atoms, 250 k-points, 2,000-point k-mesh for the non-self-consistent bands, spin-polarised): 6.3 min on 8 vCPUs (Intel Xeon).", "Together these used 56 vCPU-minutes."]}}